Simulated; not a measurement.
{"formula": "RbOsTeO6", "space_group": "P312", "property": "Mössbauer parameters", "of": {"nucleus": "189Os"}, "method": {"name": "r²SCAN", "program": "dft", "known_error": "These runs use the DFT code's usual PAW data, as the ground state did."}, "notes": ["The parameters are for atoms at rest. Velocities are for the γ ray of 36.2 keV. The coupling is eQVzz, for the ground level's tabulated quadrupole moment Q of +860 mb (Stone, IAEA, INDC(NDS)-0833, 2021).", "The hyperfine field rests on the calculated magnetic order, leaves out its orbital and dipolar parts, which can be as large, and isn't given as a value. It has hardly been tested at this nucleus, and may be several times off.", "The isomer shift is against a source of ¹⁸⁹Ir, from the density at the nucleus by a straight line that is fitted to the measured shifts of 5 sites. So few sites, none of them in an alloy, make the known error itself unsure, and three of them are complex ions, which we calculated in salts of our own choice. We haven't compared this nucleus's calculated couplings with measured ones.", "Spin–orbit coupling is left out, which can move the gradients at and beside Os and Te. In our tests it moved some heavy elements' by next to nothing, and Bi's in Bi₂Se₃ by over half.", "The gradients are those of the magnetic state, whose order, uneven filling of the orbitals or slight distortion can give a site a gradient or an asymmetry that the structure's symmetry forbids.", "The gradient at Os depends on how its open d shell is filled, which spin–orbit coupling, left out here, can change. In our tests on four salts of Fe with nearly degenerate d orbitals, the splittings were mostly 1.6 to 3 times too large.", "The remaining notes are on the crystal's structure and ground state.", "The magnetic orders were compared without spin–orbit coupling, which is strong on Os, and can change which is lowest.", "r²SCAN can choose the wrong magnetic order, or give one to a crystal that really has none."], "caution": "The crystal's structure or ground state is in some doubt; see the notes after the results.", "values": {"sites": {"Os": {"isomer_shift_mm_per_s": -0.16, "quadrupole_coupling_mm_per_s": 6.21, "Vzz_1e21_V_per_m2": 8.73, "asymmetry": 0.13, "Vzz_axis": "along c", "contact_hyperfine_field_T": null}}}, "structure": {"cell": {"a": 5.229, "c": 6.358}, "sites": [["Rb", "1a", 0, 0, 0], ["Os", "1d", "1/3", "2/3", 0.5], ["Te", "1f", "2/3", "1/3", 0.5], ["O", "6l", -0.0014, 0.3774, 0.669]], "relaxed_in": "r²SCAN", "starting_structure": "a calculated one from the Alexandria database"}, "ground_state": {"method": "r²SCAN", "program": "dft", "energy_above_hull_meV_per_atom": 16, "magnetic_order": "antiferromagnetic"}, "notes_on_the_results": {"notes": ["At Os the calculation gives a contact hyperfine field of size 92.7 T.", "By Löwdin's projections in the DFT code, Os's d orbitals hold 5.68 electrons, and dxy + dx²−y² − (dxz + dyz)/2 − dz² is +0.01, with z along the axis of Vzz. These counts move charge from anions to cations, so they compare only between sites with like neighbours, and to about 0.03 electron. A positive imbalance makes Vzz more positive, but uneven p orbitals, which aren't counted, often outweigh it.", "The remaining notes are on the crystal's structure and ground state.", "A non-collinear magnetic order, of which none was calculated, is likely to be lower.", "Without a U, the gap in r²SCAN of a compound with moments on an open d shell can be several times too narrow."]}, "run_times": {"this_property": ["r²SCAN single point with electric field gradients (18 atoms, 120 k-points, spin-polarised): 2.9 min on 4 vCPUs (Intel Xeon).", "r²SCAN single point (18 atoms, 120 k-points, spin-polarised): 41 s on 16 vCPUs (Intel Xeon).", "Together these used 23 vCPU-minutes."]}}